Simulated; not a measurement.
{"formula": "La2Pt3AgZn4", "space_group": "P-4m2", "property": "Bader charges", "method": {"name": "r²SCAN, with Bader's analysis of the density", "program": "our DFT code", "known_error": "In our tests on over 100 crystals, our DFT code's and VASP's mean charges of an element differed by 0.01 e in the median, and by about 0.3 e at most, in perchlorates, where our DFT code's match a calculation with all the electrons."}, "notes": ["Sites are numbered by element in the order of the structure's list, and are given only where an element's atoms differ by 0.05 e or more.", "A Bader charge is not an oxidation state: in a salt it's usually smaller, and in an alloy it also counts how the atoms share the space.", "Our own script averages the atoms' charges, and gives any maximum of the density on a bond between two like atoms of a non-metal or metalloid to those atoms.", "Electrons between the atoms, as in an electride, count as an atom's unless the density has a maximum there.", "The values leave out spin–orbit coupling."], "values": {"mean_charges_e": {"La": 1.65, "Pt": -1.31, "Ag": -0.29, "Zn": 0.23}, "charges_of_unlike_sites_e": {"Pt1": -1.08, "Pt2": -1.43, "Zn1": 0.3, "Zn2": 0.3, "Zn3": 0.17}, "mean_basin_volumes_Å3": {"La": 21.7, "Pt": 25.3, "Ag": 19.5, "Zn": 14.2}}, "structure": {"cell": {"a": 4.218, "c": 10.999}, "sites": [["La", "2g", 0, 0.5, 0.2562], ["Pt", "1a", 0, 0, 0], ["Pt", "2g", 0, 0.5, 0.6368], ["Ag", "1b", 0.5, 0.5, 0], ["Zn", "1c", 0.5, 0.5, 0.5], ["Zn", "1d", 0, 0, 0.5], ["Zn", "2g", 0, 0.5, 0.8673]], "relaxed_in": "r²SCAN", "starting_structure": "a calculated one from the Alexandria database"}, "ground_state": {"method": "r²SCAN", "program": "our DFT code", "energy_above_hull_meV_per_atom": 48, "magnetic_order": "none"}, "run_times": {"this_property": ["Our DFT code, r²SCAN single point with Bader charges (10 atoms, 432 k-points): 48 s on 4 vCPUs (AMD EPYC)."]}}